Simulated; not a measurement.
{"formula": "Ti2CoIr2PdAl2", "space_group": "P-4m2", "property": "relaxed structure and formation energy", "method": {"name": "r²SCAN", "program": "dft", "known_error": "On magnetic metals in our tests, it missed measured formation enthalpies by 0.08 eV per atom and volumes by 2% on average. Its competing phases and elements may have used any of our builds. Put on one zero, their energies agreed within 0.13 meV per atom in nine of ten, but about one magnetic run in fifty ended in another state."}, "notes": ["A learned potential took the relaxation's first steps, and DFT finished it. No distortion of lower symmetry was looked for, except any that an order of spins or orbitals brings, so the crystal may be unstable against one.", "The values with spin–orbit coupling rest on a further run, with no atom moved and the spins started along c. All the others leave it out.", "The hull is built from a list of measured and predicted phases of these elements, in the same method. Most of those were relaxed by a learned potential and then loosely by DFT, which in a few left the potential's cell as it was.", "In our tests the cohesive energies of 22 transition metals missed by 0.4 eV per atom on average, and a compound carries its elements' errors in proportion.", "The states at the Fermi level are averaged over about 0.1 eV.", "A label such as Ir1 counts that element's sites, in the structure's order.", "Our list of phases has no other structure of this formula, so none was compared.", "r²SCAN puts the magnetic metals Cr, Fe and Co too low in energy beside many of their compounds, so one that has been made can seem unstable, most of all where that element is among its competing phases. In our tests, the formation energies of CoSb, Co₂P, Zr₂Co, HfCo₂, FeGe, FeSi and Cr₃Si lay about 0.1 to 0.2 eV per atom above measured ones, but those of Pt's alloys with Cr or Fe (CrPt₃, FePt, FePt₃ and Fe₃Pt) lay about as far below.", "r²SCAN can give a metal moments that are too large, or that the real one lacks, and can choose the wrong order."], "values": {"formation_energy_eV_per_atom": -0.907, "energy_above_hull_meV_per_atom": 14, "cohesive_energy_eV_per_atom": 5.86, "band_gap_eV": 0.0, "states_at_fermi_level_per_eV_per_atom": 0.44, "unenhanced_sommerfeld_coefficient_mJ_per_K2_per_mol_of_atoms": 1.04, "density_g_per_cm3": 10.34, "volume_Å3_per_atom": 14.04, "magnetic_order": "antiferromagnetic", "kind_of_order_is_decided_in_this_method": true, "net_moment_μB_per_formula_unit": 0.0, "formation_energy_with_spin_orbit_eV_per_atom": -0.899, "band_gap_with_spin_orbit_eV": 0.0, "states_at_fermi_level_with_spin_orbit_per_eV_per_atom": 0.44, "dimensions_of_bonding": 3, "is_polar": false, "nearest_neighbours_Å": {"Ti–Co": 2.6, "Ti–Ir": 2.6, "Co–Al": 2.61, "Ir–Al": 2.61, "Pd–Al": 2.65}, "neighbours": {"Ti": "2 Co at 2.60 Å, 4 Ir (2 at 2.60 and 2 at 2.67 Å), 2 Pd at 2.67 Å and 5 Al (1 at 2.99 and 4 at 3.02 Å)", "Co": "4 Ti at 2.60 Å, 4 Al at 2.61 Å and 6 Ir (4 at 3.02 and 2 at 3.08 Å)", "Ir1": "4 Ti at 2.60 Å, 4 Al at 2.61 Å, 4 Co at 3.02 Å and 2 Pd at 3.08 Å", "Ir2": "4 Al at 2.65 Å, 4 Ti at 2.67 Å, 4 Pd at 3.02 Å and 2 Co at 3.08 Å", "Pd": "4 Al at 2.65 Å, 4 Ti at 2.67 Å and 6 Ir (4 at 3.02 and 2 at 3.08 Å)", "Al": "2 Co at 2.61 Å, 4 Ir (2 at 2.61 and 2 at 2.65 Å), 2 Pd at 2.65 Å and 5 Ti (1 at 2.99 and 4 at 3.02 Å)"}, "lowest_mixture_of_other_formulas": [{"formula": "TiCoIrAl", "space_group": "F-43m", "share_of_atoms": 0.5, "formation_energy_eV_per_atom": -0.901, "structure_is_from": "Alexandria"}, {"formula": "PdAl", "space_group": "P2_13", "share_of_atoms": 0.25, "formation_energy_eV_per_atom": -0.926, "structure_is_from": "the Materials Project"}, {"formula": "TiIr", "space_group": "Cmmm", "share_of_atoms": 0.25, "formation_energy_eV_per_atom": -0.957, "structure_is_from": "OQMD"}], "energy_above_that_mixture_meV_per_atom": 14}, "structure": {"cell": {"a": 4.272, "c": 6.155}, "sites": [["Ti", "2g", 0, 0.5, 0.2403], ["Co", "1a", 0, 0, 0], ["Ir", "1b", 0.5, 0.5, 0], ["Ir", "1d", 0, 0, 0.5], ["Pd", "1c", 0.5, 0.5, 0.5], ["Al", "2g", 0, 0.5, 0.7553]], "relaxed_in": "r²SCAN", "before_relaxation": {"source": "a calculated one from the Open Quantum Materials Database", "space_group": "P-4m2", "cell": {"a": 4.146, "c": 6.564}, "sites": [["Ti", "2g", 0, 0.5, 0.2358], ["Co", "1a", 0, 0, 0], ["Ir", "1b", 0.5, 0.5, 0], ["Ir", "1d", 0, 0, 0.5], ["Pd", "1c", 0.5, 0.5, 0.5], ["Al", "2g", 0, 0.5, 0.7545]]}}, "notes_on_the_results": {"notes": ["The formation energy is relative to ω-Ti (lower in r²SCAN than its usual form), ferromagnetic fcc Co (lower in r²SCAN than its usual form), fcc Ir, fcc Pd (ferromagnetic in r²SCAN, unlike the real metal; the moments lower that metal by about 10 meV per Pd atom) and fcc Al."]}, "run_times": {"relaxation_and_ground_state": ["The learned potential PET-OMat, first guess at the structure, which DFT may not use (8 atoms): 9 s on 4 vCPUs (AMD EPYC).", "r²SCAN single point, 10 runs: from 9 s (8 atoms, 392 k-points, light settings) to 39 s (8 atoms, 768 k-points, spin-polarised) on 4 vCPUs (AMD EPYC), summing to 3.8 min.", "r²SCAN single point, 4 runs (spin-polarised): from 17 s (16 atoms, 250 k-points, light settings) to 29 s (16 atoms, 384 k-points) on 16 vCPUs (AMD EPYC), summing to 89 s.", "r²SCAN relaxation, 2 runs (8 atoms, spin-polarised): 14 s (360 k-points, 5 steps) and 21 s (384 k-points, 8 steps) on 16 vCPUs (AMD EPYC).", "r²SCAN single point with band energies (16 atoms, 384 k-points, bands at 113 k-points, spin-polarised): 34 s on 16 vCPUs (AMD EPYC).", "r²SCAN single point with density of states (16 atoms, 5×5×5 k-mesh, 10×10×10 k-mesh for the density of states, spin-polarised): 33 s on 16 vCPUs (AMD EPYC).", "r²SCAN+SOC single point with density of states (16 atoms, 5×5×5 k-mesh, 10×10×10 k-mesh for the density of states): 51 s on 16 vCPUs (AMD EPYC).", "Together these used 80 vCPU-minutes."]}}